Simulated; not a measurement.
{"formula": "SrCuH2F8", "space_group": "P-1", "property": "magnetic ground state among collinear orders", "method": {"name": "r²SCAN", "program": "dft", "known_error": "On insulators without a U in our tests, it told rightly whether a magnet has a net moment or is an antiferromagnet in 124 of 135, missed measured ordered moments by 0.4 μB on average, and gave an order to 9 of 22 that really have none. Its competing phases and elements may have used any of our builds. Put on one zero, their energies agreed within 0.13 meV per atom in nine of ten, but about one magnetic run in fifty ended in another state."}, "notes": ["The moments are spins alone, and a site's is that within a sphere whose radius is about 0.4 of its atom's shortest bond.", "A label such as F3 counts that element's sites, in the structure's order."], "caution": "Some of these results are doubtful; see the notes after them.", "values": {"magnetic_order": "antiferromagnetic", "kind_of_order_is_decided_in_this_method": false, "net_moment_μB_per_formula_unit": 0.0, "site_moments_μB": {"Cu": [0.56, -0.56], "F3": [0.04, -0.04], "F1": [0.16, -0.16]}, "list_of_orders": [{"order": "the ground state's order (spins opposed in all of the Cu–Cu pairs at 4.85 Å, all at 5.29 Å and all at 5.56 Å)", "energy_meV_per_magnetic_atom": -0.3}, {"order": "spins opposed in all of the Cu–Cu pairs at 4.85 Å, none at 5.29 Å and all at 5.56 Å", "energy_meV_per_magnetic_atom": -0.3}, {"order": "spins opposed in none of the Cu–Cu pairs at 4.85 Å, all at 5.29 Å and all at 5.56 Å", "energy_meV_per_magnetic_atom": -0.3}, {"order": "spins opposed in none of the Cu–Cu pairs at 4.85 Å, none at 5.29 Å and all at 5.56 Å", "energy_meV_per_magnetic_atom": -0.2}, {"order": "parallel spins", "energy_meV_per_magnetic_atom": 0}]}, "structure": {"cell": {"a": 5.288, "b": 4.855, "c": 5.558, "alpha": 90.41, "beta": 97.69, "gamma": 101.89}, "sites": [["Sr", "1a", 0, 0, 0], ["Cu", "1f", -0.5, 0, 0.5], ["H", "2i", 0.3596, 0.6138, 0.8199], ["F", "2i", 0.4038, 0.2758, 0.2793], ["F", "2i", 0.1894, 0.7921, 0.3971], ["F", "2i", 0.3674, 0.1361, 0.7433], ["F", "2i", 0.1986, 0.572, 0.8942]], "relaxed_in": "r²SCAN", "starting_structure": "a calculated one from the Alexandria database"}, "ground_state": {"method": "r²SCAN", "program": "dft", "energy_above_hull_meV_per_atom": 26}, "notes_on_the_results": {"notes": ["By their coarse meshes of k-points, the list's energies can be several meV off.", "The lowest orders that were compared lie within 1 meV per magnetic atom of each other, so in this method the crystal would order only below about 10 K, if at all, unless other pairs of spins couple more strongly.", "The magnetic order is undecided, since the lowest states are too close to rank with confidence. One of them has a net moment of 1.0 μB per formula unit, and the values are for another. Spins are opposed in all of the Cu–Cu pairs at 4.85 Å and in all at 5.29 Å. The spins form alternating (−1 1 1) layers, 3.3 Å apart.", "This is the lowest state found from 13 collinear starts. The list's distances and energies, per Cu, are from rougher runs with fewer k-points, on the structure relaxed from parallel spins. With the full k-points, and relaxed only where that promised a gain, this state lies 0.3 meV per Cu below parallel spins. Relaxing this order promised next to no gain, so its structure is the one to which the parallel start relaxed. The gap depends on the order: in r²SCAN and on the same k-points, another state, with a net moment of 1.0 μB per formula unit, has a gap that is 0.07 eV narrower. The list leaves out further states, from −0.1 up.", "Without a U, the gap in r²SCAN of a compound with moments on an open d shell can be several times too narrow."]}}